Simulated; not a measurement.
{"formula": "ZnPt3O6", "space_group": "Cmmm", "property": "point defect", "of": {"defect": "F on O's site", "site": ["O", "4j", 0, 0.1493, 0.5]}, "method": {"name": "HSE06 supercell at one k-point, with the atoms held where r²SCAN left them after a search in PBEsol, and corrected for its size, with a higher spin's energy counted from its closed shell's by a second code", "program": "VASP 6.6.1, with our DFT code for the band gap and the permittivities, our DFT code for the step to the valence-band top, our DFT code for the energy of a higher spin against its closed shell, and pydefect 0.10.1 for the correction", "known_error": "Twenty donors' levels were 0.13 eV from measured ones on average, but the eight deeper than 0.1 eV were 0.3 off and the worst 1.2. Any check of this hybrid's levels against measurement, here or in the notes, used r²SCAN's step from the supercell's highest filled level to the valence-band top. None was repeated with the hybrid's own step, which is used here. That step is calculated in our DFT code, and is taken to be the same in VASP. None of those checks against measurement had a state whose energy was counted from its closed shell's by a second code, as one is here."}, "notes": ["Charges from +1 to −1 were calculated, in a supercell of 80 atoms whose images lie 9.5 Å apart. There, at one mean-value k-point, away from Γ, VASP relaxed twelve defect structures with PBEsol, and then, with r²SCAN, the best at each charge that the defect held. A relaxation stops, often at its first step in the second functional, once it is predicted to gain under 4 meV more in the first or 8 meV in the second, and that gain is counted. One that runs out of steps may have up to 50 meV left. The size correction (after Kumagai and Oba) uses a static permittivity of 13.4 to 19.5 by axis. Of two sites it is on the one that is lowest at a charge of +1, by 0.96 eV in PBEsol. Its other charges were started only there, and on another site its levels may differ.", "The remaining notes are on the crystal's structure and ground state.", "The gap of an oxide of Zn, Cd, In or tetravalent Sn in r²SCAN is often half the real one."], "caution": "Some of these results are doubtful; see the notes after them.", "structure": {"cell": {"a": 7.112, "b": 9.937, "c": 3.173}, "sites": [["Zn", "2a", 0, 0, 0], ["Pt", "2b", 0.5, 0, 0], ["Pt", "4f", 0.25, 0.25, 0.5], ["O", "4j", 0, 0.1493, 0.5], ["O", "8p", 0.211, 0.3722, 0]], "relaxed_in": "r²SCAN", "starting_structure": "a calculated one from the Materials Project"}, "values": {"host_band_gap_eV": 1.23, "stable_charges": [1, 0, -1], "further_charges_may_be_stable": true, "transition_levels": [{"charges": "+1/0", "above_valence_band_eV": 0.46, "below_conduction_band_eV": 0.77}, {"charges": "0/-1", "above_valence_band_eV": 0.66, "below_conduction_band_eV": 0.57}]}, "ground_state": {"method": "r²SCAN", "program": "our DFT code", "energy_above_hull_meV_per_atom": 0, "magnetic_order": "none"}, "notes_on_the_results": {"notes": ["VASP then ran HSE06 on three of the defect's structures and on the perfect cell, with the atoms held. Those are the states that were stable in r²SCAN or might become so, and the hybrid hasn't tested any other charge. The valence-band top is the perfect cell's highest level, moved by HSE06's own step from its k-point to the true top, and the gap of 1.2 eV is HSE06's by our DFT code. These values leave out spin–orbit coupling, which narrows the ground state's gap by 0.07 eV. The step from the perfect cell's highest filled level to the valence-band top is 0.78 eV, by two HSE06 runs in our DFT code on r²SCAN's structures: the perfect supercell at its one k-point, and the crystal's own cell on a k-mesh. Having only one k-point shifts that level, usually downwards through the exact exchange, and counting the step from it cancels that error.", "As the Fermi level rises through the gap, the defect's charge goes from +1 to 0, then −1. (+1/0) lies 0.46 eV above the valence-band top and 0.77 eV below the conduction-band bottom. (0/−1) lies 0.66 eV above the valence-band top and 0.57 eV below the conduction-band bottom.", "At a charge of +1, it has 2 Pt at 2.10 Å and 2 Zn at 2.39 Å, where O had 2 Pt at 2.04 Å and 2 Zn at 2.17 Å. At a charge of 0, with one unpaired electron and 65% of the atoms' spin on one Pt, it has 2 Pt at 2.07 to 2.38 Å, 2 Zn at 2.20 Å and 2 O at 2.49 Å, where O had 2 Pt at 2.04 Å, 2 Zn at 2.17 Å and 2 O at 2.61 Å, and lies 0.3 Å off the site. At a charge of −1, with two unpaired electrons and 62% of the atoms' spin on two Pt, it has 2 Zn at 1.99 Å and 2 Pt at 2.40 Å, where O had 2 Pt at 2.04 Å and 2 Zn at 2.17 Å, and lies 0.5 Å off the site.", "Where a closed shell's last filled and first empty orbitals lay close in energy and were at least partly localised, our DFT code relaxed it in r²SCAN both without spin and as a triplet. For the charge of −1, where they lay 0.24 eV apart, the triplet was then relaxed in VASP too, and there it lies 0.97 eV lower than the closed shell once the spread carriers have moved with the band edges (0.34 eV lower before), and so takes its place. Our DFT code then ran HSE06 on both spins, each held at its own structure in r²SCAN. The higher spin's energy is VASP's for the closed shell plus our DFT code's difference, and its atoms' spins are our DFT code's, by Hirshfeld's partition. In HSE06 the triplet at −1 is 0.62 eV lower than the closed shell, and takes its place. No state with opposed spins and no net moment was sought.", "At a charge of −1 the extra electrons spread widely from each of the search's usual starting structures that settled in PBEsol, whose conduction band lies too low. So four distorted starting structures were relaxed again at a k-point where that band lies 0.11 eV higher. None gave a settled structure with those electrons localised in the gap. The triplet at that charge comes from a separate test. A DX centre isn't ruled out.", "Each charge's spin was chosen at a k-point that splits degenerate levels, and in PBEsol unless another came close there or a triplet was run as above, so a higher one may be the true one. Only the nearest neighbours are listed, so longer bonds may be left out.", "The charge 0 is stable by only 0.10 eV, which is within this method's error, so it may not be stable at all."]}, "run_times": {"this_property": ["Our DFT code, r²SCAN single point (10 atoms, 105 k-points): 8 s on 4 vCPUs (AMD EPYC).", "Our DFT code, HSE06 single point with band energies (10 atoms, 150 k-points, bands at 4 k-points): 80 s on 16 vCPUs (AMD EPYC).", "Our DFT code, r²SCAN single point with band energies (10 atoms, 150 k-points, bands at 4 k-points): 10 s on 4 vCPUs (AMD EPYC).", "Our DFT code, r²SCAN DFPT Γ-point phonons, permittivity and Born charges with their ground state (10 atoms, 336 k-points, 1,344-point k-mesh for the density and further k-points of its own for the field's response): 2.2 min on 16 vCPUs (AMD EPYC).", "pydefect, finite-size charge corrections, 16 runs: 2 to 4 s each on 4 vCPUs, summing to 37 s.", "Our DFT code, r²SCAN relaxation of a supercell's atoms, to compare its spins, 2 runs (80 atoms, 1 k-point): 3.0 min (6 steps) and 8.4 min (spin-polarised, 8 steps) on 4 vCPUs (Intel Xeon).", "Our DFT code, HSE06 single point of a supercell, to compare its spins, 2 runs (80 atoms, 1 k-point): 4.8 min and 6.3 min (spin-polarised) on 4 vCPUs (Intel Xeon).", "Our DFT code, HSE06 single point of the perfect supercell for the step to the valence-band top (80 atoms, 1 k-point): 67 s on 16 vCPUs (Intel Xeon).", "Our DFT code, HSE06 single point with band edges for the step to the valence-band top (10 atoms, 200 k-points): 11 s on 16 vCPUs (Intel Xeon).", "Its runs, timed or not, include those on the perfect crystal, and the semilocal search for the defect's structures."]}}